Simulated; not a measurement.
{"material": "amorphous Zr₉₀Al₁₀ oxide", "nominal_atomic_percent": {"Al": 3.39, "O": 66.1, "Zr": 30.51}, "how_its_cells_were_made": "The learned potential PET-MAD-S 1.6 cooled 6 melts of about 100 atoms (starting temperature 3500 to 4000 K) at 81 to 260 K/ps, with its pressure corrected to DFT's, to 45% of their starting temperature, and then to 300 K in a few ps. VASP, in r²SCAN+rVV10 without spin, then relaxed each glass's atoms and volume at 0 K. Springs kept the hot anions from pairing. So fast a quench leaves more disorder than a real glass has, and the composition may really crystallise or unmix.", "cells": 6, "density": {"method": "The volume that VASP's r²SCAN+rVV10 gave after the learned potential's quench.", "known_error": "It was 4% from the measured density (root mean square) in 45 oxide glasses and dense films.", "g_per_cm3": 5.27}, "thermal_conductivity": {"method": "Calculated by the harmonic theory of Allen and Feldman, in r²SCAN+rVV10 without spin, by our plane-wave PAW DFT code. That relaxed each cell's atoms again at its volume, to 0.003 eV/Å, and found its force constants by perturbation theory, at 500 eV and Γ. They were interpolated to 4×4×4 wavevectors, with the long-ranged forces of the Born charges. A mode's diffusivity sums its couplings to the others by the heat flux, and we gave that sum's delta function a Gaussian's standard deviation of 1.1 to 1.2 meV, which is four spacings of the lower half of the modes. The modes have Bose–Einstein statistics, and the structure is frozen at every temperature. Anharmonicity, the long free paths of sound waves, any electrons' heat and a film's interfaces are left out.", "known_error": "It usually reads low, and it failed its check on films. For about 55 bulk oxide glasses at room temperature, it gave a median 0.8 of the measured value, and 0.65 to 1.1 for eight in ten. About a quarter of those were measured as diffusivities, which we multiplied by our own heat capacities. For 19 oxide and nitride films the median was 0.8 too, but that range was 0.5 to 1.6, and it predicted the changes between one laboratory's films no better than assuming none. In–Zn and In–Ga–Zn oxides read 0.45 to 0.75, and no oxide of Hf or Zr could be checked. Other temperatures are nearly unchecked, and the cold values can be much lower still, as Si₃N₄'s was at 100 K.", "numerical_tests": "In tests on three to fourteen oxide cells each, other k-points, a higher cutoff or HSE06 moved the value at 300 K by under 2%. Twice the atoms moved Al₂O₃'s by 2%, and SiO₂'s by −1 ± 8%. VASP's force constants, with our own sum, agreed within 3% in two cells.", "cautions": ["Some of these results are doubtful; see the notes after them."], "at_300_k_w_per_m_k": 1.04, "its_standard_error_over_the_cells": 0.02, "by_cell_at_300_k_w_per_m_k": {"1": 0.997, "2": 1.12, "3": 0.983, "4": 1.03, "5": 1.03, "6": 1.08}, "thermal_diffusivity_at_300_k_mm2_per_s": 0.416, "by_temperature_w_per_m_k": {"100 K": 0.49, "150 K": 0.704, "200 K": 0.857, "250 K": 0.965, "300 K": 1.04, "400 K": 1.13, "500 K": 1.18, "600 K": 1.21}, "notes_on_the_results": {"cautions": ["In cells 1 and 3, some interpolated modes away from Γ are imaginary, and are left out."]}}, "minimum_thermal_conductivity": {"method": "Cahill and Pohl's formula, for comparison, with the speeds of sound from Voigt's averages of VASP's r²SCAN+rVV10 elastic constants. For those a learned potential proposed how the ions follow a strain.", "known_error": "For about 75 oxides and nitrides, the value at 300 K was a median 1.0 times the measured one, and 0.7 to 1.6 for eight in ten. Such cells' Young's moduli average about a fifth under the measured ones, so the speeds are probably a tenth low.", "longitudinal_and_transverse_speeds_km_per_s": [5.96, 3.01], "at_300_k_w_per_m_k": 1.1, "at_high_temperature_w_per_m_k": 1.2}, "thermodynamics": {"method": "Our harmonic sums over the same r²SCAN+rVV10 modes of our DFT code, at constant volume.", "known_error": "They weren't checked against measurements. They leave out anharmonicity, expansion, the glass transition and the configurational entropy.", "heat_capacity_j_per_g_k": {"100 K": 0.178, "150 K": 0.284, "200 K": 0.368, "250 K": 0.43, "300 K": 0.475, "400 K": 0.532, "500 K": 0.564, "600 K": 0.583}, "vibrational_entropy_at_300_k_j_per_k_and_mole_of_atoms": 18.3, "zero_point_energy_mev_per_atom": 70.1}, "vibrations": {"method": "Our sums over the same harmonic r²SCAN+rVV10 modes and Allen–Feldman diffusivities of our DFT code, with the cells pooled. A participation ratio is 1 where all atoms share a mode's energy equally.", "known_error": "They weren't checked against measurements. In four cells of various glasses, VASP's wavenumbers agreed within about 5 cm⁻¹ (root mean square). So small a cell describes the lowest band poorly, and overstates a localised mode's participation ratio.", "columns": ["per cent of the modes", "their mean diffusivity in mm²/s", "per cent of the conductivity at 300 K", "their mean participation ratio at Γ", "per cent of the infrared intensity at Γ, by the Born charges of every cell"], "by_wavenumber_per_cm": {"0 to 50": [1.1, 1.276, 4.4, 0.2, 0.1], "50 to 100": [5.0, 0.679, 10.7, 0.29, 0.7], "100 to 150": [8.0, 0.541, 13.5, 0.32, 1.5], "150 to 200": [9.0, 0.482, 13.2, 0.37, 3.3], "200 to 250": [8.9, 0.449, 11.6, 0.42, 6.8], "250 to 300": [9.0, 0.397, 10.0, 0.45, 10.4], "300 to 350": [8.2, 0.346, 7.5, 0.46, 12.4], "350 to 400": [7.7, 0.336, 6.4, 0.43, 17.2], "400 to 450": [7.8, 0.336, 6.1, 0.4, 12.9], "450 to 500": [7.7, 0.316, 5.2, 0.39, 10.7], "500 to 550": [6.6, 0.289, 3.7, 0.35, 8.2], "550 to 600": [5.5, 0.279, 2.7, 0.32, 5.6], "600 to 650": [3.5, 0.254, 1.4, 0.28, 2.8], "650 to 700": [3.5, 0.28, 1.4, 0.31, 2.0], "700 to 750": [3.5, 0.267, 1.2, 0.25, 1.8], "750 to 800": [2.7, 0.213, 0.7, 0.16, 1.7], "800 to 850": [1.3, 0.169, 0.2, 0.09, 1.0], "850 to 900": [0.5, 0.061, 0.0, 0.04, 0.4], "900 to 950": [0.3, 0.069, 0.0, 0.04, 0.4], "950 to 1000": [0.1, 0.07, 0.0, 0.02, 0.2]}}, "dielectric_response": {"method": "Perturbation theory in r²SCAN+rVV10 by our DFT code, on a shifted 2×2×2 mesh, with the ions' part from the harmonic modes at Γ. One soft mode can dominate that part in a cell, so these are medians over every cell.", "known_error": "These weren't themselves checked against measurements. In 356 oxide cells both constants were a median 2% above those of a method in VASP, whose static constant erred by about 25% against measured oxides. That one was 1.6 to 1.8 times too high for five of nine films with much La or Zr, and only 0.4 to 0.6 of the four highest measured constants, those of Nb₂O₅, SrTa₂O₆, LaLuO₃ and a bismuth borate.", "electronic_dielectric_constant": 4.47, "static_dielectric_constant": 22.6, "mean_born_charges_e": {"Al": 3.06, "O": -2.51, "Zr": 5.12}}, "notes_on_the_results": {"remarks": ["2 of the 6 melts showed Bragg peaks at first, and ended amorphous only when cooled again, faster."]}, "run_times": ["r²SCAN+rVV10 relaxation, perturbation theory with a field and Allen–Feldman sums in our DFT code, 6 runs (98 to 103 atoms): 338 to 542 s each on 16 vCPUs (AMD EPYC)."]}